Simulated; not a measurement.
{"material": "perovskite CaTiO₃ with 4 Sr for Ca and 4 Zr for Ti in 8 formula units, with its cations in a quasi-random order, stress-free", "wanted": "its permittivity, soft modes and gap, as a capacitor's dielectric", "series": ["perovskite ATiO₃ with 4 Sr for A and 4 Zr for Ti in 8 formula units, with its cations in a quasi-random order, stress-free: A changes", "perovskite CaTiO₃ with n times 1 Sr for Ca and 1 Zr for Ti, with its cations in a quasi-random order, stress-free: the share changes", "perovskite CaTiO₃ with 4 M for Ca and 4 Zr for Ti in 8 formula units, with its cations in a quasi-random order, stress-free: M changes", "perovskite CaTiO₃ with 4 Sr for Ca and 4 M for Ti in 8 formula units, with its cations in a quasi-random order, stress-free: M changes", "perovskite CaTiO₃ with 4 Sr for Ca in 8 formula units, made neutral, with its cations in a quasi-random order, stress-free: what makes it neutral changes"], "method": "Plane-wave PAW DFT in VASP 6.6.1 (a patched build, r10), at 0 K and without spin, in a neutral periodic cell, Ca₄Sr₄Ti₄Zr₄O₂₄. It has a cutoff of 600 eV, mostly the GW potentials, a correction for Pulay stress, and 8 k-points, moved a quarter of a step off Γ. Its cations' order is the one in that cell whose pair correlations are nearest to a random alloy's. The learned potential PET-MAD searched for distortions from 34 shaken starts, and PBEsol relaxed its lowest 3 minima and went on from the lowest. As the cell repeats, its added Sr and Zr atoms form an endless network of sites under 4 Å apart. Each functional relaxed the atoms and the lattice itself, and went on downhill wherever a vibration at Γ was unstable, alone or with a strain, whose stiffness was taken from the learned potential. So only distortions with this cell's period were tried. Force constants are by central differences: along all 117 directions in PBEsol, and along the soft and polar ones (20 in r²SCAN+rVV10 and 21 in the LDA) in the others, with PBEsol's between the rest. Optical permittivities and Born charges are by perturbation theory, which VASP doesn't have for meta-GGAs. So each permittivity that is labelled r²SCAN+rVV10 has that functional's structure and forces, but PBEsol's optical part and Born charges on that structure. For fields of 1 MV/cm, the atoms are relaxed at fixed strain under the field's forces on their zero-field Born charges, with the symmetry that the field leaves. Gaps are on a finer mesh through Γ. A hybrid's is for the r²SCAN+rVV10 structure, as PBEsol's gap there plus the hybrid's change from it on a coarse mesh. The dielectric-dependent hybrid is PBE0 with its share of exact exchange set to 1 over PBEsol's mean optical permittivity there.", "definitions": "Permittivities are relative and at fixed strain, for one domain with classical ions at 0 K, and have no part from moving walls, hopping defects or carriers. a, b and c are the conventional axes of the ideal perovskite structure, as this cell deforms them. Where it shears them, values along a, b and c are along the three perpendicular directions that lie nearest to them. A mean is a third of the trace. A numerical range is for every force constant being 0.1 eV/Å² stiffer or softer, and a permittivity is given as over a value where a direction that carries a dipole is too flat to resolve. The permittivity between two fields is the change in electric displacement over the change in field, each applied to the relaxed cell. An axis's soft mode is the lowest transverse vibration that gives at least a tenth of the ions' permittivity along it, or else the one that gives most. Where several give about a tenth, a slight change in the forces can change which that is. A negative frequency is an imaginary one. A polar distortion is one that allows a polarisation which the ions on their ideal sites wouldn't, and may be only a dopant's off-centring. Shifts are from the nearest ideal sites, less the anions' mean shift. Their polarisation has no part from the electrons, and includes that of the atoms that move around a dopant or vacancy, which isn't ferroelectricity. Space groups hold within 0.012 Å, and coordinations are Hoppe's effective ones. A cell's framework is the bonds of the cations on Ti's sites, up to 1.3 times each one's mean length. The cell counts as its phase while it keeps most of the ideal framework's bonds, gains few others, and keeps roughly its shape, so it may be tilted, distorted, or rebuilt around a dopant.", "known_errors": ["Against measurements, where the first method is judged by marks that were set beforehand. In these checks alone, a cell with any polar distortion counts as having a 1/ε of 0, since none of the measured crystals is ferroelectric.", "1/ε of titanates and KTaO₃ at room temperature, in r²SCAN+rVV10, PBEsol and the LDA: 5 values are off by a mean 46%, 61% and 32%, or with signs −43%, −61% and −12% (mark 20%). That misses. Scored again afterwards, with each polar cell's own permittivity: 5 values are off by a mean 36%, 42% and 32%, or with signs −33%, −41% and −12%.", "1/ε of rutile, titanates and BaZrO₃ under 50 K, in r²SCAN+rVV10, PBEsol and the LDA: 6 values are off by a mean 32%, 49% and 31%, or with signs −27%, −49% and −2.7% (mark 20%). That misses.", "1/ε between undoped oxides or their axes, in r²SCAN+rVV10, PBEsol and the LDA: 20 changes are off by 23%, 24% and 26% of their mean size (mark 50%); the sign is right in 20, 20 and 20 of 20 (mark 80%). That passes. Scored again afterwards, with each polar cell's own permittivity: 20 changes are off by 24%, 26% and 26% of their mean size; the sign is right in 20, 19 and 20 of 20.", "1/ε with doping or alloying, in rutile, perovskites and MgO, where Al in rutile has only a sign, in r²SCAN+rVV10, PBEsol and the LDA: 7 changes are off by 132%, 122% and 136% of their mean size (mark 50%); the sign is right in 8, 5 and 7 of 10 (mark 80%). That misses. Scored again afterwards, with each polar cell's own permittivity: 7 changes are off by 62%, 72% and 63% of their mean size; the sign is right in 8, 6 and 7 of 10.", "Whether a crystal, alloy or strained film is ferroelectric when cold, in r²SCAN+rVV10, PBEsol and the LDA: it's right in 17, 15 and 17 of 19 (mark 80%). That passes.", "SrTiO₃'s permittivity between ±1 MV/cm at room temperature, from a fit that is probably extrapolated, and which of two directions in rutile a field lowers more, in r²SCAN+rVV10, PBEsol and the LDA: 1 value is off by 39%, 54% and 17%, or with signs 39%, 54% and 17% (mark 30%); the sign is right in 1, 1 and 1 of 1 (mark 100%). That misses.", "Undoped oxides' soft modes at room temperature, in r²SCAN+rVV10, PBEsol and the LDA: 11 values are off by a mean 17%, 27% and 15%, or with signs −14%, −27% and −9% (mark 15%). That misses.", "Undoped oxides' lattice constants at room temperature, in r²SCAN+rVV10, PBEsol and the LDA: 12 values are off by a mean 0.2%, 0.3% and 1.2%, or with signs −0.2%, −0.3% and −1.2% (mark 0.5%). That passes.", "Undoped oxides' optical permittivity, which for the first method is PBEsol's on its structure, in r²SCAN+rVV10, PBEsol and the LDA: 7 values are off by a mean 15%, 16% and 15%, or with signs 15%, 16% and 15% (mark 10%). That misses.", "Undoped oxides' gaps, mostly optical ones, in HSE06, the dielectric-dependent hybrid, r²SCAN+rVV10, PBEsol and the LDA: 18 values are off by a mean 8%, 6%, 29%, 42% and 40%, or with signs −2.6%, 3.0%, −29%, −42% and −40% (mark 10%); 11 changes are off by 38%, 20%, 38%, 48% and 43% of their mean size (mark 50%); the sign is right in 10, 11, 10, 9 and 10 of 11 (mark 80%). That passes.", "Undoped CaTiO₃'s permittivity in r²SCAN+rVV10 is about 290 to 590 along its axes, against a measured 170 at room temperature (quoted by Železný and others).", "A ferroelectric cell's permittivity is that of one frozen domain. So a dopant or strain that makes it more polar can lower it here, and yet raise it at room temperature, by bringing the Curie point nearer. No such permittivity has a check against measurements.", "A finer k-mesh moved a soft mode's force constant by up to 0.1 eV/Å² in rutile, anatase and SrTiO₃, which is about 3% of a permittivity of 100, and 30% of one of 1,000. Equivalent axes can differ by as much. Four cases were repeated whole on finer meshes, which moved their gaps by under 1%.", "In the first 63 repeats in Quantum ESPRESSO, with other potentials, PBEsol's 1/ε differed by a median 3%. Soft crystals differed more: KTaO₃'s permittivity was about 330 here and 2,500 there, and BaO's 109 and 75.", "A doped cell is one arrangement, and not an average over them. So the arrangement, and the cell's shape, can decide the sign of a change, and of a trend with the share.", "The learned potential slightly favours polar forms. Of the first 135 cells that were searched again from another seed, two ended lower, by 1 and 4 meV per formula unit. "], "doubts": ["Some of these results are doubtful; see the notes after them."], "static_permittivity_along_a_b_c": {"r²SCAN+rVV10": [32.7, 51.9, 113], "PBEsol": [32.8, 49.8, 143], "LDA": [31.1, 47.4, 82.1]}, "optical_permittivity_along_a_b_c": {"PBEsol on the r²SCAN+rVV10 structure": [5.01, 5.13, 5.22], "PBEsol": [5.0, 5.11, 5.2], "LDA": [5.06, 5.17, 5.24]}, "along c (the most polarisable axis in PBEsol)": {"static_permittivity's_numerical_range": {"r²SCAN+rVV10": [103, 126], "PBEsol": [126, 167], "LDA": [76.4, 89.6]}, "permittivity_between_fields_of_±1_MV_per_cm": {"r²SCAN+rVV10": 82.8, "PBEsol": 87.6, "LDA": 72.9}, "polarisation_gained_in_each_field_uC_per_cm2": {"r²SCAN+rVV10": [7.85, 6.63], "PBEsol": [8.12, 7.22], "LDA": [6.54, 6.19]}, "energy_stored_in_each_field_J_per_cm3": {"r²SCAN+rVV10": [3.39, 2.94], "PBEsol": [3.41, 3.08], "LDA": [3.1, 2.9]}}, "soft_mode_along_a_b_c_per_cm": {"r²SCAN+rVV10": [112, 74, 68], "PBEsol": [110, 73, 67], "LDA": [112, 75, 87]}, "its_share_of_the_ions'_permittivity": {"r²SCAN+rVV10": [0.11, 0.24, 0.12], "PBEsol": [0.11, 0.17, 0.7], "LDA": [0.1, 0.2, 0.36]}, "the_cell's_lowest_and_highest_optical_vibration_per_cm": {"PBEsol": [62, 799]}, "gap_eV": {"r²SCAN+rVV10": 3.11, "PBEsol": 2.72, "LDA": 2.7, "HSE06": 4.27, "dielectric-dependent hybrid": 4.51}, "dielectric-dependent_hybrid's_share_of_exact_exchange": 0.195, "space_group": {"r²SCAN+rVV10": "P1, with a polar distortion", "PBEsol": "P1, with a polar distortion", "LDA": "P1, with a polar distortion"}, "a_b_c_A": {"r²SCAN+rVV10": [4.004, 3.964, 3.939], "PBEsol": [3.999, 3.959, 3.929], "LDA": [3.956, 3.92, 3.896]}, "angles_deg": {"r²SCAN+rVV10": [89.9, 90.1, 90.1], "PBEsol": [89.9, 90.1, 90.2], "LDA": [89.9, 90.1, 90.1]}, "volume_per_formula_unit_A3": {"r²SCAN+rVV10": 62.53, "PBEsol": 62.21, "LDA": 60.42}, "mean_polar_shift_of_Ti_along_a_b_c_A": {"r²SCAN+rVV10": [-0.174, 0.078, 0.012], "PBEsol": [-0.18, 0.087, 0.015], "LDA": [-0.167, 0.079, 0.014]}, "mean_angle_at_the_anions_that_join_octahedra_deg": {"r²SCAN+rVV10": 155.0, "PBEsol": 154.5, "LDA": 154.0}, "what_explains_them_in_r²SCAN+rVV10": {"by_element": {"Ca": {"mean_bond_A": 2.458, "shortest_bond_A": 2.294, "coordination": 6.7, "largest_shift_A": 0.58, "mean_PBEsol_born_charge_along_a_b_c_e": [2.44, 2.55, 2.55]}, "Sr": {"mean_bond_A": 2.681, "shortest_bond_A": 2.447, "coordination": 9.3, "largest_shift_A": 0.24, "mean_PBEsol_born_charge_along_a_b_c_e": [2.64, 2.49, 2.46]}, "Ti": {"mean_bond_A": 1.942, "shortest_bond_A": 1.809, "coordination": 5.3, "largest_shift_A": 0.22, "mean_PBEsol_born_charge_along_a_b_c_e": [5.42, 5.88, 6.27]}, "Zr": {"mean_bond_A": 2.076, "shortest_bond_A": 2.006, "coordination": 5.9, "largest_shift_A": 0.13, "mean_PBEsol_born_charge_along_a_b_c_e": [5.89, 6.06, 6.03]}, "O": {"largest_shift_A": 0.66, "mean_PBEsol_born_charge_along_a_b_c_e": [-2.73, -2.83, -2.89]}}, "framework's_bonds": {"ideal": 48, "lost": 0, "new": 0}, "valence_edge": {"over_the_mean_potential_at_the_oxygen_cores_eV": 121.78, "elements'_shares": {"O": 0.97}}, "conduction_edge": {"over_the_mean_potential_at_the_oxygen_cores_eV": 124.88, "elements'_shares": {"Ti": 0.83, "Zr": 0.08, "O": 0.06}}}, "changes": {"from": "perovskite CaTiO₃, stress-free", "1000 over the mean static permittivity": {"r²SCAN+rVV10": 13.2, "PBEsol": 13.1, "LDA": 13.5, "methods_agree_on_the_sign": "yes", "note": "In PBEsol this change is only an estimate, since a direction in the cell that it's compared with is too flat to resolve. With a force constant of 0.02 eV/Å² there, 1000 over that cell's permittivity is 0.2, but it could be from 0 to 0.9."}, "the permittivity between fields of ±1 MV/cm along the most polarisable axis": {"r²SCAN+rVV10": -108.2, "PBEsol": -120.4, "LDA": -76.1, "methods_agree_on_the_sign": "yes"}, "the gap, in eV": {"r²SCAN+rVV10": 0.27, "PBEsol": 0.29, "LDA": 0.28, "HSE06": 0.3, "dielectric-dependent hybrid": 0.65, "methods_agree_on_the_sign": "yes"}}, "r²SCAN+rVV10_structure": {"cell_A": [[8.008, -0.008, -0.004], [-0.008, 7.928, 0.005], [-0.004, 0.005, 7.878]], "fractional_positions": {"Ca": "0.0148 0.0403 0.0017; 0.0146 0.0125 0.4964; 0.9525 0.4950 0.0006; 0.4361 0.0056 0.5033", "Sr": "0.9911 0.4977 0.4984; 0.5070 0.0049 0.0008; 0.4894 0.4924 0.9963; 0.4779 0.5025 0.5021", "Ti": "0.2346 0.2567 0.2439; 0.2429 0.2628 0.7531; 0.2327 0.7587 0.7541; 0.7336 0.2471 0.2565", "Zr": "0.2449 0.7487 0.2427; 0.7453 0.2427 0.7428; 0.7527 0.7597 0.2530; 0.7466 0.7573 0.7447", "O": "0.2797 0.2272 0.0005; 0.0130 0.2889 0.2132; 0.2077 0.0072 0.2628; 0.2252 0.2536 0.5006; 0.0111 0.2836 0.7875; 0.2045 0.9947 0.7370; 0.3012 0.7650 0.9891; 0.0029 0.6950 0.2045; 0.2971 0.4881 0.2439; 0.2178 0.7371 0.5073; 0.0140 0.7000 0.7937; 0.2870 0.4905 0.7555; 0.7258 0.2873 0.0083; 0.5095 0.2063 0.2817; 0.7968 0.0104 0.2017; 0.8041 0.2105 0.4908; 0.4931 0.2063 0.7217; 0.7996 0.0002 0.8094; 0.7128 0.7034 0.0001; 0.5023 0.7946 0.2965; 0.7250 0.4883 0.2939; 0.8284 0.7889 0.5003; 0.4984 0.7908 0.7044; 0.7264 0.4977 0.7050"}}, "notes_on_the_results": {"doubts": ["In r²SCAN+rVV10, PBEsol and the LDA the cell is polar, so its permittivity may be a frozen ferroelectric's, and far from that at room temperature."]}, "run_times": ["a search with the learned potential PET-MAD, 3 runs (20 to 40 atoms): 70 to 341 s each on 16 vCPUs (AMD EPYC).", "PBEsol relaxation in VASP, 4 runs (40 atoms): 337 to 542 s each on 32 vCPUs (AMD EPYC, Intel Xeon).", "PBEsol forces on displaced atoms in VASP, 13 runs (40 atoms): 1,218 to 2,439 s each on 32 vCPUs (AMD EPYC, Intel Xeon).", "r²SCAN+rVV10 relaxation in VASP (40 atoms): 1,946 s on 32 vCPUs (AMD EPYC).", "PBEsol permittivity and Born charges by perturbation theory in VASP, 2 runs (40 atoms): 1,163 to 1,260 s each on 32 vCPUs (AMD EPYC).", "r²SCAN+rVV10 forces on displaced atoms in VASP, 8 runs (40 atoms): 853 to 1,400 s each on 32 vCPUs (AMD EPYC, Intel Xeon).", "r²SCAN+rVV10 relaxation under constant forces in VASP, 4 runs (40 atoms): 1,059 to 1,647 s each on 32 vCPUs (AMD EPYC, Intel Xeon).", "r²SCAN+rVV10 levels on a fine mesh in VASP (40 atoms): 970 s on 32 vCPUs (AMD EPYC).", "PBEsol relaxation under constant forces in VASP, 2 runs (40 atoms): 476 to 723 s each on 32 vCPUs (AMD EPYC, Intel Xeon).", "PBEsol levels on a fine mesh in VASP, 2 runs (40 atoms): 585 to 766 s each on 32 vCPUs (AMD EPYC).", "LDA relaxation in VASP (40 atoms): 654 s on 32 vCPUs (AMD EPYC).", "LDA forces on displaced atoms in VASP, 4 runs (40 atoms): 540 to 1,280 s each on 32 vCPUs (AMD EPYC).", "LDA permittivity and Born charges by perturbation theory in VASP (40 atoms): 1,049 s on 32 vCPUs (AMD EPYC).", "LDA relaxation under constant forces in VASP, 2 runs (40 atoms): 385 to 715 s each on 32 vCPUs (AMD EPYC, Intel Xeon).", "LDA levels on a fine mesh in VASP (40 atoms): 587 s on 32 vCPUs (AMD EPYC).", "HSE06 single point in VASP, 3 runs (20 to 40 atoms): 455 to 1,096 s each on 32 vCPUs (AMD EPYC, Intel Xeon).", "dielectric-dependent hybrid single point in VASP (40 atoms): 968 s on 32 vCPUs (AMD EPYC).", "PBEsol relaxation in VASP, 4 runs (20 atoms): 103 to 218 s each on 16 vCPUs (AMD EPYC, Intel Xeon).", "PBEsol forces on displaced atoms in VASP, 4 runs (20 atoms): 511 to 692 s each on 16 vCPUs (AMD EPYC, Intel Xeon).", "r²SCAN+rVV10 relaxation in VASP, 2 runs (20 atoms): 630 to 877 s each on 16 vCPUs (AMD EPYC).", "PBEsol permittivity and Born charges by perturbation theory in VASP, 2 runs (20 atoms): 721 to 872 s each on 16 vCPUs (AMD EPYC).", "r²SCAN+rVV10 forces on displaced atoms in VASP, 5 runs (20 atoms): 498 to 1,066 s each on 16 vCPUs (AMD EPYC, Intel Xeon).", "LDA relaxation in VASP, 2 runs (20 atoms): 141 to 265 s each on 16 vCPUs (AMD EPYC).", "LDA forces on displaced atoms in VASP, 4 runs (20 atoms): 151 to 689 s each on 16 vCPUs (AMD EPYC).", "PBEsol levels on a fine mesh in VASP, 2 runs (20 atoms): 107 to 223 s each on 16 vCPUs (AMD EPYC, Intel Xeon)."]}